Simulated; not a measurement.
{"formula": "AuAsF6", "space_group": "Ia-3", "property": "Bader charges", "method": {"name": "r²SCAN, with Bader's analysis of the density", "program": "our DFT code", "known_error": "In our tests on over 100 crystals, our DFT code's and VASP's mean charges of an element differed by 0.01 e in the median, and by about 0.3 e at most, in perchlorates, where our DFT code's match a calculation with all the electrons."}, "notes": ["A Bader charge is not an oxidation state: in a salt it's usually smaller, and in an alloy it also counts how the atoms share the space.", "Our own script averages the atoms' charges, and gives any maximum of the density on a bond between two like atoms of a non-metal or metalloid to those atoms.", "The values leave out spin–orbit coupling.", "The remaining notes are on the crystal's structure and ground state.", "With spin–orbit coupling a gap in r²SCAN is usually too narrow, so it needn't be nearer the real one than the gap without."], "caution": "The crystal's structure or ground state is in some doubt; see the notes after the results.", "structure": {"cell": {"a": 9.504}, "sites": [["Au", "8a", 0, 0, 0], ["As", "8b", 0.25, 0.25, 0.25], ["F", "48e", 0.1116, 0.1443, 0.3084]], "relaxed_in": "r²SCAN", "starting_structure": "a calculated one from the Open Quantum Materials Database"}, "values": {"mean_charges_e": {"Au": 0.86, "As": 3.24, "F": -0.68}, "mean_basin_volumes_Å3": {"Au": 23.4, "As": 5.1, "F": 13.1}}, "ground_state": {"method": "r²SCAN", "program": "our DFT code", "energy_above_hull_meV_per_atom": 63, "magnetic_order": "none"}, "notes_on_the_results": {"notes": ["The remaining notes are on the crystal's structure and ground state.", "The ground state's band edges weren't searched for again with spin–orbit coupling, so its gap with that may be too wide.", "In our tests on compounds of Rh, Ir, Pd, Pt or Au with oxygen or a halogen, so narrow a gap in r²SCAN was typically 45 to 65% narrower than HSE06's, which may itself be too wide."]}, "run_times": {"this_property": ["Our DFT code, r²SCAN single point with Bader charges (32 atoms, 5×5×5 k-mesh): 41 s on 4 vCPUs (Intel Xeon)."]}}